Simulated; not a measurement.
{"formula": "CaSnSi4O10", "space_group": "P4/ncc", "property": "band gap", "method": {"name": "HSE06, without phonons or spin–orbit coupling, but for the values that name the coupling", "program": "dft", "known_error": "In our tests on crystals other than halides to which it gave 4 to 6 eV, HSE06 missed 14 measured band gaps by 0.4 eV on average, nearly always too narrow, and 28 edges of absorption by as much, either way."}, "notes": ["The change that spin–orbit coupling makes to the gap is from HSE06 made self-consistent with it."], "values": {"band_gap_eV": 4.67, "gap_type": "indirect, but nearly direct", "valence_top_at": "M", "conduction_bottom_at": "Γ", "least_direct_gap_eV": 4.68, "least_direct_gap_at": "Γ", "band_gap_with_spin_orbit_eV": 4.65, "least_direct_gap_with_spin_orbit_eV": 4.67}, "structure": {"origin_choice": 2, "cell": {"a": 7.413, "c": 15.901}, "sites": [["Ca", "4b", 0.75, 0.25, 0], ["Sn", "4c", 0.25, 0.25, 0.0371], ["Si", "16g", 0.0035, 0.5876, 0.1529], ["O", "8f", 0.5543, 0.4457, 0.25], ["O", "16g", 0.0019, 0.1952, 0.8647], ["O", "16g", 0.0134, 0.6487, 0.4129]], "relaxed_in": "r²SCAN", "starting_structure": "a calculated one from the Materials Project"}, "ground_state": {"method": "r²SCAN", "program": "dft", "energy_above_hull_meV_per_atom": 56, "band_gap_eV": 3.91, "band_gap_with_spin_orbit_eV": 3.89, "magnetic_order": "none"}, "run_times": {"this_property": ["HSE06 single point with band energies (64 atoms, 8 k-points, bands at 3 k-points): 53 s on 32 vCPUs (Intel Xeon).", "HSE06 single point (64 atoms, 8 k-points): 31 s on 32 vCPUs (Intel Xeon).", "HSE06+SOC single point (64 atoms, 8 k-points): 5.4 min on 32 vCPUs (Intel Xeon).", "Together these used 3.6 vCPU-hours."]}}